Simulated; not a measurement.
{"formula": "Li2VSiO5", "space_group": "P4/nmm", "property": "dielectric response", "method": {"name": "r²SCAN+U (U = 1 eV on V) finite displacements for the vibrations and the Born charges, by forces and Berry phases, and HSE06 perturbation theory for the electronic permittivity, at 0 K, in its magnetic order and averaged over that order's domains", "program": "dft", "known_error": "In our tests of this method on magnetic insulators in which HSE06 gave a value, most of them with a U, the electronic permittivity was typically 5% from the measured one (12 crystals, whose mean errors reached 10%), and the static one typically 7% (15, many measured at room temperature, whose mean errors reached 21%)."}, "notes": ["Perturbation theory here doesn't take r²SCAN with spin, so the electronic permittivity is HSE06's, on the same structure.", "The indices and the reflectance, at normal incidence, hold well below the gap and above the vibrations, and the polarisability is by Clausius and Mossotti's relation. A single permittivity is a mean over directions, and the single index and the reflectance follow from the mean electronic permittivity. The principal indices are listed lowest first, and the birefringence is their spread.", "Tensors have x along a and y in the plane of a and b, and a Born tensor is that of the atom at its site's listed position, with a row for each direction of the field. An element's sites are numbered in the structure's order.", "The listed frequencies are harmonic, at Γ and transverse, with each degenerate set given once. Stability away from Γ wasn't calculated.", "The remaining notes are on the crystal's structure and ground state.", "r²SCAN+U can choose the wrong magnetic order, or give one to a crystal that really has none.", "A U can give moments to a compound with one d electron that really has none, as it does the metal SrVO₃, and VO₂, whose ions really pair."], "values": {"static_permittivity": 11.8, "electronic_permittivity": 3.19, "ionic_permittivity": 8.6, "refractive_index": 1.78, "principal_refractive_indices": [1.755, 1.8, 1.8], "birefringence": 0.044, "reflectance_below_the_gap": 0.079, "electronic_polarisability_Å3_per_formula_unit": 9.01, "static_permittivity_tensor": [[13.8, 0, 0], [0, 13.8, 0], [0, 0, 7.84]], "electronic_permittivity_tensor": [[3.24, 0, 0], [0, 3.24, 0], [0, 0, 3.08]], "born_charges_e": [{"site": "Li", "mean": 1.15, "tensor": [[1.04, 0.09, 0.09], [0.09, 1.04, 0.09], [-0.04, -0.04, 1.37]]}, {"site": "V", "mean": 3.48, "tensor": [[3.61, 0, 0], [0, 3.61, 0], [0, 0, 3.2]]}, {"site": "Si", "mean": 3.36, "tensor": [[3.95, 0, 0], [0, 3.95, 0], [0, 0, 2.18]]}, {"site": "O1", "mean": -1.51, "tensor": [[-0.94, 0, 0], [0, -0.94, 0], [0, 0, -2.66]]}, {"site": "O2", "mean": -1.9, "tensor": [[-1.3, 0, 0], [0, -3.05, -0.21], [0, -0.08, -1.36]]}], "infrared_active_frequencies_cm-1": [104, 248, 287, 307, 341, 363, 416, 444, 476, 553, 619, 895, 920, 1004], "permittivity_that_each_adds": [4.26, 0.57, 0.07, 0.0, 0.48, 0.21, 0.01, 1.77, 0.32, 0.08, 0.07, 0.6, 0.09, 0.07], "other_optical_frequencies_cm-1": [150, 157, 158, 198, 223, 252, 268, 300, 351, 361, 408, 422, 443, 471, 518, 554, 559, 574, 882, 890, 901, 904, 917], "highest_polar_longitudinal_frequency_cm-1": 1064}, "structure": {"origin_choice": 2, "cell": {"a": 6.339, "c": 4.455}, "sites": [["Li", "4d", 0, 0, 0], ["V", "2c", 0.25, 0.25, 0.4164], ["Si", "2b", 0.75, 0.25, 0.5], ["O", "2c", 0.25, 0.25, 0.784], ["O", "8i", 0.25, 0.5438, 0.2814]], "relaxed_in": "r²SCAN+U (U = 1 eV on V)", "starting_structure": "a measured one from the Crystallography Open Database"}, "ground_state": {"method": "r²SCAN+U", "program": "dft", "energy_above_hull_meV_per_atom": 0, "magnetic_order": "antiferromagnetic"}, "notes_on_the_results": {"notes": ["Of the 8.60 that the ions add to the mean permittivity, 4.26 comes from the vibration at 104 cm⁻¹ (kinetic energy 55% Li and 44% O) and 1.77 from that at 444 cm⁻¹ (67% O, 17% V and 13% Li). The polar vibrations' mean frequency, weighted by what each adds and taken over inverse squares, is 143 cm⁻¹.", "The lowest optical vibration's kinetic energy is 55% Li and 44% O, and the highest one's 66% O and 32% Si.", "The structure's symmetry forbids piezoelectricity.", "For comparison, the crystal was relaxed again and calculated wholly in PBEsol, with a U of 2.4 eV on V. Its volume there is the same. Its gap on the k-mesh is then 2.23 eV. That gives a mean electronic permittivity of 3.54 and a static one of 13.1, with the lowest vibration at 96 cm⁻¹. That relaxation, and any run in PBEsol with phonons or Berry phases, count in this record's times, but not in its values."]}, "run_times": {"this_property": ["r²SCAN+U finite-difference Γ-point phonons with their ground state (36 atoms, 54 k-points, spin-polarised): 6.1 min on 16 vCPUs (AMD EPYC).", "r²SCAN+U single point with Berry-phase polarisation, 19 runs (36 atoms, 112 k-points, spin-polarised): 16 to 92 s each on 16 vCPUs (AMD EPYC), summing to 16 min.", "HSE06 single point (36 atoms, 12 k-points, spin-polarised): 3.9 min on 16 vCPUs (AMD EPYC).", "HSE06 DFPT permittivity and Born charges with their ground state (36 atoms, 12 k-points, further k-points of its own for the field's response, spin-polarised): 3.8 min on 32 vCPUs (AMD EPYC).", "PBEsol+U single point, 2 runs (36 atoms, 24 k-points, spin-polarised): 14 to 17 s each on 4 vCPUs (AMD EPYC).", "PBEsol+U single point (36 atoms, 108 k-points, spin-polarised): 20 s on 16 vCPUs (AMD EPYC).", "PBEsol+U search for the lowest filling of the orbitals (36 atoms, 8 k-points, spin-polarised, light settings): 13 s on 4 vCPUs (AMD EPYC).", "PBEsol+U relaxation (36 atoms, 24 k-points, spin-polarised, 6 steps): 19 s on 16 vCPUs (AMD EPYC).", "PBEsol+U single point with band energies, 2 runs (36 atoms, 108 k-points, spin-polarised): 22 s (bands at 30 k-points) and 30 s (bands at 53 k-points) on 16 vCPUs (AMD EPYC).", "PBEsol+U DFPT Γ-point phonons, permittivity and Born charges with their ground state (36 atoms, 54 k-points, further k-points of its own for the field's response, spin-polarised): 3.5 min on 16 vCPUs (AMD EPYC).", "Together these used 10 vCPU-hours."]}}